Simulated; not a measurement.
{"formula": "NiGa2Se4", "space_group": "P1", "property": "refractive index and optical absorption", "method": {"name": "r²SCAN by independent particles, moved to HSE06's gap, without excitons, local fields, phonons or spin–orbit coupling", "program": "dft", "known_error": "We have no test on magnets, and in our tests on 54 other crystals with direct gaps over 1.2 eV, it missed the refractive index measured below the gap by 3% on average."}, "notes": ["HSE06 can open a false gap in a magnetic chalcogenide, pnictide or intermetallic compound of V, Cr, Fe, Co or Ni that is really a metal, or make a real gap far too wide: in one of our tests three times the measured one.", "The onsets share the error of HSE06's gap. In our tests on 44 magnetic insulators of 3d metals, HSE06 missed the measured gap, mostly an edge of absorption, by 0.7 eV on average, and was usually too wide.", "The remaining notes are on the crystal's structure and ground state.", "r²SCAN can choose the wrong magnetic order, or give one to a crystal that really has none."], "caution": "Some of these results are doubtful; see the notes after them.", "values": {"refractive_index_at_long_wavelengths": 2.72, "electronic_permittivity": 7.41, "refractive_index_at_589_nm": 3.59, "refractive_index_at_589_nm_by_polarisation": {"at 39° from b": 3.38, "at 20° from a": 3.57, "at 41° from c": 3.83}, "birefringence_at_long_wavelengths": 0.108, "birefringence_at_589_nm": 0.454, "abbe_number": null, "onset_of_direct_absorption_at_1_per_μm_eV": 1.97, "onset_above_band_gap_eV": 0.08, "onset_of_direct_absorption_at_10_per_μm_eV": 2.09, "direct_absorption_at_589_nm_per_μm": 11, "efficiency_of_an_ideal_solar_cell_0.5_μm_thick_by_direct_absorption_percent": 22.3}, "structure": {"cell": {"a": 5.577, "b": 6.621, "c": 10.332, "alpha": 78.94, "beta": 74.38, "gamma": 65.37}, "sites": [["Ni", "1a", 0, 0, 0], ["Ni", "1a", 0.0367, 0.4561, 0.4827], ["Ga", "1a", 0.492, 0.2332, 0.7416], ["Ga", "1a", 0.5409, 0.7187, 0.2406], ["Ga", "1a", 0.7528, 0.6116, 0.8648], ["Ga", "1a", 0.7778, 0.0903, 0.3691], ["Se", "1a", 0.1267, 0.5584, 0.6706], ["Se", "1a", 0.1609, 0.0415, 0.182], ["Se", "1a", 0.3608, 0.9159, 0.8021], ["Se", "1a", 0.4077, 0.4042, 0.2919], ["Se", "1a", 0.6178, 0.2955, 0.9326], ["Se", "1a", 0.6416, 0.7773, 0.441], ["Se", "1a", 0.8926, 0.155, 0.5627], ["Se", "1a", 0.9158, 0.6606, 0.0479]], "relaxed_in": "r²SCAN", "starting_structure": "a calculated one from the Alexandria database"}, "ground_state": {"method": "r²SCAN", "program": "dft", "energy_above_hull_meV_per_atom": 49, "magnetic_order": "antiferromagnetic", "kind_of_order_is_decided_in_this_method": false}, "notes_on_the_results": {"notes": ["Every transition is moved up by 1.12 eV, which makes the least direct gap 1.97 eV, as in HSE06. The band gap in HSE06 is 1.89 eV, and without phonons nothing is absorbed between the two.", "The transition across r²SCAN's least direct gap is weak: its Kane energy 2|p|²/m is 0.10 eV, as a mean over polarisations. The first transition at that point whose mean Kane energy is 1 eV or more lies 1.93 eV higher.", "The polarisations' onsets lie close together: their spread, from where one reaches 1 per μm to where all do, is 0.02 eV.", "Up to 9 eV, the mean ε₂, smoothed by 0.1 eV, has peaks of 5.6 at 2.3 eV and 9.3 at 7.0 eV.", "Light of 589 nm lies above the direct gap, so the index there is the real part of a complex one, which we haven't tested and which can change fast with the wavelength. The mean index doesn't rise from 656 nm to 486, where it is 3.25 and 2.75, so it has no Abbe number.", "Sunlight (AM1.5G) offers 17.2 mA/cm² above the band gap of 1.89 eV, of which a film 500 nm thick on a mirror, with no reflection at its front, absorbs 15.3 by direct transitions. With only the radiative loss of a perfect absorber with that gap, a film's efficiency would be 22.3%. That is as uncertain as the absorption near the edge.", "The shift exceeds the gap that it corrects, so the strength of the absorption near the edge is uncertain. Where that absorption is strong, the index is uncertain too, even at long wavelengths. In a magnet one shift for all transitions is crude, and those within an ion's own shell, which colour many such crystals, are missing.", "The remaining notes are on the crystal's structure and ground state.", "The crystal's relaxation began in space group I-4 with 7 atoms in the primitive cell, and didn't keep that symmetry.", "The crystal lies 49 meV per atom above another structure of this formula, one from our own calculations in space group P-3m1.", "The magnetic order is undecided, since the lowest states are too close to rank with confidence.", "The gap depends on the order: in r²SCAN and on the same k-points, another state, with a net moment of 2.0 μB per formula unit, has a gap that is 0.14 eV narrower.", "Without a U, the gap in r²SCAN of a compound with moments on an open d shell can be several times too narrow."]}, "run_times": {"this_property": ["HSE06 single point with band energies (28 atoms, 12 k-points, bands at 11 k-points, spin-polarised): 5.5 min on 32 vCPUs (Intel Xeon).", "r²SCAN single point with independent-particle optics (28 atoms, 128 k-points, 358 bands, k·p interpolation between the k-points, spin-polarised): 18 min on 16 vCPUs (Intel Xeon).", "r²SCAN single point with independent-particle optics (28 atoms, 128 k-points, 1 k-point for the optics, 61 empty bands, spin-polarised): 5.9 min on 16 vCPUs (AMD EPYC).", "Together these used 9.4 vCPU-hours."]}}